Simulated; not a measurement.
{"material": "amorphous SiO₂/largely crystalline HfO₂ with an oxide layer of 75% U and 25% B", "family": "dipole layers between amorphous silica and largely crystalline hafnia", "design": {"dopant": "U", "codopant": "B", "share": 25}, "added_cations_1e14_per_cm2": {"B": 1.81, "U": 5.44}, "method": "Learned potentials made this structure. NEP89 quenched the two films, and PET-MAD relaxed them, and then, with every mass set to 25 u, melted the middle of the stack at 5000 K, held it at 3200 K for 4.5 ps, cooled it to 1400 K in 9 ps and then to 100 K, and relaxed it. r²SCAN at 500 eV (PAW, Γ point, dipole correction) then relaxed it for up to 12 steps, towards 0.12 eV/Å. Atoms tagged 0 stayed where the potentials put them, and those tagged 2 moved as one body. The undoped stacks' and crystalline oxides' values were calculated beforehand in the DFT code, with the same PAW files. A threshold shift is the vacuum step of a blank, which is the same stack with a layer of HfO₂, less this stack's.", "check_against_measurements": "This method missed its check: for six elements, differences between mean shifts were 0.32 V off, where 0.25 was allowed and predicting no change gives 0.44. That supports a large change's direction, and not its size. The other quantities are unchecked. No measured shift was compared for B. No measured shift was compared for U.", "limits": "There is no silicon channel, gate metal or fixed charge, and the layer was put at the interface by hand. The potentials have no explicit long-range electrostatics. PET-MAD's energies favour large dipoles more than r²SCAN's do, so it probably exaggerates differences between layers. The slab's free faces can set its gap. The melt's height is fixed by an assumed volume for each oxide, which the added thickness mostly repeats.", "note": "This is one small glass. Its step scatters from glass to glass by 0.6 to 1.2 V, depending on the layer, so only the mean of many is a prediction. A state's shares are as the DFT code divides it among the atoms, and another division would give other shares.", "zero_of_the_shifts": "The blank only adds HfO₂ to HfO₂, which should shift nothing, yet its vacuum step lies 0.26 ± 0.05 V from that of the stack with no layer, for an unknown cause. So the zero of these shifts is unsure by about that much, and those from the blank were mostly more negative than the measured ones.", "threshold_shift_of_all_cells_V": {"mean": -0.336, "standard_error": 0.064, "cells": 117, "mean_from_the_stack_with_no_layer": -0.076}, "r2SCAN": {"vacuum_step_hafnia_less_silica_eV": -0.67, "slab_gap_eV": 1.184, "highest_filled_state_shares": {"Si": 0.0, "O": 0.95, "Hf": 0.05, "U": 0.0, "B": 0.0}, "lowest_empty_state_shares": {"Si": 0.0, "O": 0.11, "Hf": 0.0, "U": 0.88, "B": 0.0}, "threshold_shift_V": -1.351, "largest_force_left_eV_per_angstrom": 0.473, "dopants": {"B": {"effective_coordination_number": 2.94, "oxygen_bond_angstrom": 1.366, "share_of_its_oxygens_on_Si": 0.0, "share_of_its_oxygens_on_Hf": 0.67}, "U": {"effective_coordination_number": 4.03, "oxygen_bond_angstrom": 1.982, "share_of_its_oxygens_on_Si": 0.17, "share_of_its_oxygens_on_Hf": 0.35}}, "Si_O_Si_bridges": 46, "oxygens_on_one_Si": 4, "O_O_bonds": 0}, "structure_from_the_learned_potentials": {"cell_angstrom": [10.5, 10.5, 30.0], "elements": "Si O O Si O O Si O O O O O O O O O O O Si Si O Si O O O O Si Si O O Si O O Si Si O Si O Si Si O O O O Si Si O O O O O O O Si Si O O O Si Si Si O O Si O O O Si O O O Si O Hf Hf O Hf O O O Hf O O Hf O O O O O O Hf Hf Hf O O O O Hf O Hf Hf O O Hf Hf O O Hf O Hf Hf O Hf O Hf O Hf O O O O O Hf O O Hf O O O Hf O O O O O O O O O O O Hf O Hf O O O O O U O O O O O B O O O O U O U O O O O O O U B U U", "tags": "11011001011100100110111101100100010001010000011110010010001101101000101011122212211221222112121122221112122112222112111122112212112121122122111211111111111111111111111111111", "positions_angstrom": [[4.06, 9.884, 11.468], [3.546, 6.842, 9.643], [6.627, 9.704, 5.387], [9.306, 2.164, 12.027], [7.666, 6.596, 12.08], [6.718, 4.893, 7.581], [4.509, 2.993, 8.294], [5.889, 2.918, 9.146], [7.6, 8.615, 7.679], [0.076, 1.118, 12.3], [5.224, 5.911, 11.403], [7.062, 9.986, 9.988], [5.556, 5.339, 5.244], [1.045, 4.351, 5.904], [4.078, 9.839, 9.852], [8.348, 3.036, 8.244], [1.243, 9.675, 5.518], [7.382, 4.828, 10.136], [1.135, 6.07, 11.13], [0.204, 8.68, 6.294], [4.064, 8.305, 11.835], [7.043, 10.448, 11.561], [2.685, 0.123, 11.939], [0.904, 7.374, 10.178], [4.457, 6.346, 7.363], [7.934, 1.291, 11.743], [3.885, 6.83, 11.219], [7.862, 9.688, 6.464], [9.864, 2.401, 6.207], [10.323, 9.174, 15.83], [4.021, 10.445, 8.404], [7.293, 3.114, 5.796], [2.915, 6.08, 5.271], [0.715, 3.196, 9.874], [3.371, 5.82, 8.426], [4.822, 3.277, 6.715], [7.117, 3.914, 8.825], [9.776, 2.922, 10.628], [1.555, 5.878, 6.16], [6.746, 6.147, 10.834], [3.652, 4.265, 8.844], [3.831, 10.454, 5.283], [1.917, 5.953, 7.741], [3.85, 1.557, 8.493], [6.113, 4.17, 6.242], [1.287, 0.669, 11.28], [6.69, 7.37, 9.775], [5.448, 0.101, 11.952], [8.554, 0.054, 17.477], [1.891, 1.73, 6.136], [5.171, 9.845, 7.422], [1.684, 2.027, 10.464], [8.015, 0.734, 6.952], [0.844, 2.901, 6.641], [7.481, 7.808, 13.162], [9.223, 9.119, 5.786], [2.683, 10.059, 7.568], [0.941, 3.118, 8.254], [0.18, 8.68, 9.52], [7.605, 8.62, 9.295], [2.395, 0.167, 6.081], [0.559, 6.419, 15.401], [7.722, 9.262, 12.453], [8.362, 2.306, 6.773], [0.726, 10.011, 10.274], [4.749, 7.971, 5.364], [0.517, 7.113, 5.903], [4.431, 6.442, 5.749], [9.115, 8.423, 9.825], [0.293, 8.938, 7.901], [3.751, 10.137, 16.648], [5.069, 9.499, 5.823], [5.199, 9.358, 18.85], [6.07, 5.553, 20.627], [9.291, 0.214, 19.402], [3.693, 9.1, 22.937], [4.81, 7.352, 23.226], [6.175, 0.349, 24.698], [2.527, 10.374, 19.757], [3.691, 5.605, 22.937], [4.808, 0.35, 23.223], [2.277, 7.458, 20.746], [2.355, 0.861, 15.11], [7.474, 9.094, 24.326], [3.693, 2.103, 22.935], [10.173, 7.263, 21.088], [8.943, 5.598, 22.938], [6.219, 2.095, 22.74], [8.618, 0.344, 24.748], [8.302, 7.39, 17.361], [4.063, 3.804, 18.494], [2.225, 9.099, 24.33], [9.113, 7.422, 19.3], [3.369, 3.852, 24.749], [10.33, 0.166, 21.114], [10.253, 2.026, 18.7], [8.618, 3.843, 24.747], [4.808, 3.853, 23.223], [8.622, 7.346, 24.754], [7.47, 2.094, 24.324], [9.004, 3.518, 19.687], [0.772, 3.906, 14.487], [6.32, 3.822, 16.324], [2.222, 2.101, 24.325], [3.94, 0.347, 18.537], [0.926, 3.851, 24.699], [8.944, 9.094, 22.937], [1.255, 9.154, 20.624], [0.99, 4.296, 17.099], [10.062, 7.346, 23.229], [10.058, 3.846, 23.224], [0.973, 9.089, 22.746], [7.473, 5.595, 24.326], [2.956, 2.227, 17.586], [6.124, 8.901, 20.514], [3.374, 7.353, 24.756], [1.805, 2.576, 15.939], [6.611, 9.31, 15.977], [5.355, 0.327, 21.089], [3.787, 6.401, 14.665], [6.221, 9.092, 22.742], [6.181, 7.346, 24.7], [6.155, 2.182, 20.677], [2.628, 4.942, 19.275], [6.176, 3.849, 24.698], [2.222, 5.601, 24.329], [3.626, 9.402, 14.484], [0.969, 2.094, 22.741], [5.772, 5.017, 18.641], [7.339, 5.516, 17.225], [6.22, 5.596, 22.741], [5.091, 2.028, 18.944], [0.97, 5.595, 22.744], [7.962, 1.676, 19.988], [8.008, 9.278, 19.909], [3.368, 0.352, 24.748], [8.942, 2.094, 22.934], [10.471, 9.03, 19.034], [0.931, 7.346, 24.705], [0.927, 0.351, 24.699], [6.29, 5.258, 14.078], [1.243, 5.823, 20.603], [4.831, 3.82, 20.974], [10.058, 0.345, 23.224], [3.298, 3.343, 14.549], [7.393, 3.956, 20.811], [5.017, 7.273, 21.122], [7.327, 7.008, 20.175], [3.659, 4.694, 16.749], [9.953, 5.292, 14.191], [6.013, 2.571, 14.173], [8.614, 5.234, 18.732], [1.122, 4.715, 10.251], [10.348, 4.14, 20.947], [8.235, 0.874, 14.814], [3.182, 10.372, 15.417], [8.591, 7.508, 14.302], [0.047, 5.972, 12.318], [5.806, 6.711, 16.428], [5.994, 7.904, 13.797], [4.766, 4.476, 14.584], [0.446, 6.393, 18.784], [7.589, 2.554, 15.327], [2.589, 6.129, 11.887], [8.537, 2.821, 17.356], [10.461, 1.899, 16.289], [2.912, 7.483, 17.104], [8.96, 3.233, 13.231], [8.573, 4.837, 15.656], [8.543, 9.215, 15.975], [9.782, 2.205, 17.407], [1.845, 5.958, 17.176], [4.766, 8.04, 15.485]]}, "structure_after_r2SCAN": {"cell_angstrom": [10.5, 10.5, 30.0], "elements": "Si O O Si O O Si O O O O O O O O O O O Si Si O Si O O O O Si Si O O Si O O Si Si O Si O Si Si O O O O Si Si O O O O O O O Si Si O O O Si Si Si O O Si O O O Si O O O Si O Hf Hf O Hf O O O Hf O O Hf O O O O O O Hf Hf Hf O O O O Hf O Hf Hf O O Hf Hf O O Hf O Hf Hf O Hf O Hf O Hf O O O O O Hf O O Hf O O O Hf O O O O O O O O O O O Hf O Hf O O O O O U O O O O O B O O O O U O U O O O O O O U B U U", "tags": "11011001011100100110111101100100010001010000011110010010001101101000101011122212211221222112121122221112122112222112111122112212112121122122111211111111111111111111111111111", "positions_angstrom": [[4.123, 9.842, 11.464], [3.583, 6.826, 9.648], [6.627, 9.704, 5.387], [9.389, 2.02, 11.994], [7.705, 6.53, 12.048], [6.718, 4.893, 7.581], [4.509, 2.993, 8.294], [5.887, 2.925, 9.146], [7.6, 8.615, 7.679], [0.154, 0.998, 12.286], [5.251, 5.858, 11.395], [7.08, 9.903, 10.018], [5.556, 5.339, 5.244], [1.045, 4.351, 5.904], [4.106, 9.828, 9.848], [8.348, 3.036, 8.244], [1.243, 9.675, 5.518], [7.415, 4.786, 10.144], [1.17, 6.068, 11.089], [0.204, 8.68, 6.294], [4.177, 8.265, 11.832], [7.078, 10.362, 11.583], [2.745, 0.056, 11.954], [0.969, 7.323, 10.071], [4.457, 6.346, 7.363], [8.011, 1.168, 11.734], [3.925, 6.799, 11.222], [7.862, 9.688, 6.464], [9.864, 2.401, 6.207], [10.604, 9.103, 15.642], [4.021, 10.445, 8.404], [7.293, 3.114, 5.796], [2.915, 6.08, 5.271], [0.763, 3.141, 9.88], [3.371, 5.82, 8.426], [4.822, 3.277, 6.715], [7.117, 3.914, 8.825], [9.824, 2.812, 10.611], [1.555, 5.878, 6.16], [6.764, 6.1, 10.818], [3.652, 4.265, 8.844], [3.831, 10.454, 5.283], [1.917, 5.953, 7.741], [3.85, 1.557, 8.493], [6.113, 4.17, 6.242], [1.365, 0.598, 11.263], [6.721, 7.31, 9.751], [5.496, 0.063, 11.974], [9.001, -0.301, 17.532], [1.891, 1.73, 6.136], [5.171, 9.845, 7.422], [1.743, 1.966, 10.45], [8.015, 0.734, 6.952], [0.844, 2.901, 6.641], [7.544, 7.693, 13.154], [9.223, 9.119, 5.786], [2.683, 10.059, 7.568], [0.941, 3.118, 8.254], [0.211, 8.641, 9.501], [7.636, 8.567, 9.29], [2.395, 0.167, 6.081], [0.95, 6.396, 15.562], [7.72, 9.175, 12.512], [8.362, 2.306, 6.773], [0.794, 9.947, 10.26], [4.749, 7.971, 5.364], [0.517, 7.113, 5.903], [4.431, 6.442, 5.749], [9.149, 8.376, 9.824], [0.293, 8.938, 7.901], [4.274, 9.81, 16.81], [5.069, 9.499, 5.823], [5.78, 8.857, 18.779], [6.623, 5.2, 20.585], [9.879, -0.13, 19.392], [4.244, 8.714, 22.894], [5.362, 6.966, 23.182], [6.727, -0.037, 24.655], [3.162, 9.982, 19.922], [4.243, 5.219, 22.894], [5.36, -0.036, 23.18], [2.815, 7.058, 20.764], [3.066, 0.684, 15.245], [8.025, 8.708, 24.283], [4.244, 1.716, 22.892], [10.674, 6.869, 21.011], [9.495, 5.212, 22.894], [6.771, 1.708, 22.696], [9.17, -0.042, 24.705], [8.826, 7.145, 17.268], [4.589, 3.394, 18.673], [2.777, 8.713, 24.287], [9.699, 7.123, 19.194], [3.92, 3.466, 24.706], [10.916, -0.195, 21.078], [10.713, 1.713, 18.556], [9.169, 3.457, 24.704], [5.359, 3.467, 23.18], [9.174, 6.96, 24.711], [8.022, 1.708, 24.281], [9.572, 3.178, 19.633], [0.883, 4.222, 14.039], [6.711, 3.652, 16.305], [2.774, 1.715, 24.282], [4.612, -0.037, 18.765], [1.478, 3.465, 24.656], [9.496, 8.708, 22.894], [1.817, 8.761, 20.615], [1.406, 4.073, 16.856], [10.614, 6.96, 23.186], [10.61, 3.46, 23.181], [1.525, 8.703, 22.703], [8.025, 5.209, 24.283], [3.425, 1.728, 17.96], [6.712, 8.493, 20.448], [3.926, 6.967, 24.713], [2.561, 2.313, 16.256], [6.915, 9.055, 16.022], [5.88, -0.053, 20.923], [3.98, 6.067, 15.064], [6.773, 8.706, 22.699], [6.732, 6.96, 24.656], [6.775, 1.816, 20.646], [3.083, 4.562, 19.24], [6.728, 3.463, 24.654], [2.774, 5.215, 24.286], [3.873, 9.004, 14.704], [1.521, 1.708, 22.698], [6.208, 4.676, 18.626], [7.784, 5.327, 17.305], [6.772, 5.21, 22.698], [5.786, 1.683, 18.886], [1.522, 5.209, 22.7], [8.57, 1.322, 19.999], [8.63, 8.888, 19.958], [3.92, -0.034, 24.705], [9.494, 1.707, 22.89], [11.065, 8.706, 18.971], [1.483, 6.959, 24.661], [1.479, -0.035, 24.656], [6.527, 4.996, 14.069], [1.764, 5.458, 20.57], [5.356, 3.446, 20.872], [10.61, -0.041, 23.181], [3.435, 3.178, 14.471], [7.943, 3.616, 20.736], [5.611, 6.9, 21.093], [7.768, 6.615, 19.788], [4.029, 3.988, 16.777], [10.173, 5.549, 14.194], [6.19, 2.377, 14.237], [9.202, 4.839, 18.607], [1.145, 4.658, 10.305], [10.89, 3.759, 20.899], [8.48, 0.732, 14.898], [3.678, 10.079, 15.601], [8.784, 7.39, 14.199], [0.026, 6.146, 12.225], [6.194, 6.492, 16.586], [6.127, 7.642, 13.91], [5.021, 4.179, 14.628], [1.011, 6.065, 18.7], [7.978, 2.533, 15.178], [2.604, 6.149, 11.887], [9.06, 2.423, 17.062], [11.18, 1.673, 16.211], [3.4, 7.205, 17.343], [9.059, 3.026, 13.237], [8.869, 4.714, 15.628], [8.848, 9.076, 15.921], [10.326, 1.888, 17.223], [2.347, 5.672, 17.08], [5.087, 7.782, 15.745]]}, "run_times": ["melt and quench of 2 cells with the learned potential PET-MAD, 64 runs (173 atoms): 2,401 to 6,276 s each on 4 vCPUs (AMD EPYC, Intel Xeon).", "r²SCAN relaxation, 126 runs (173 atoms): 574 to 7,458 s each on 16 vCPUs (AMD EPYC, Intel Xeon).", "HSE06 single point, 4 runs (173 atoms): 693 to 2,666 s each on 16 vCPUs (AMD EPYC, Intel Xeon)."]}